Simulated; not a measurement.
{"material": "amorphous SiO₂/largely crystalline HfO₂ with an oxide layer of 50% Ge and 50% Ra", "family": "dipole layers between amorphous silica and largely crystalline hafnia", "design": {"dopant": "Ra", "codopant": "Ge", "share": 50}, "added_cations_1e14_per_cm2": {"Ge": 3.63, "Ra": 3.63}, "method": "Learned potentials made this structure. NEP89 quenched the two films, and PET-MAD relaxed them, and then, with every mass set to 25 u, melted the middle of the stack at 5000 K, held it at 3200 K for 4.5 ps, cooled it to 1400 K in 9 ps and then to 100 K, and relaxed it. r²SCAN at 500 eV (PAW, Γ point, dipole correction) then relaxed it for up to 12 steps, towards 0.12 eV/Å. Atoms tagged 0 stayed where the potentials put them, and those tagged 2 moved as one body. The undoped stacks' and crystalline oxides' values were calculated beforehand in the DFT code, with the same PAW files. A threshold shift is the vacuum step of a blank, which is the same stack with a layer of HfO₂, less this stack's.", "check_against_measurements": "This method missed its check: for six elements, differences between mean shifts were 0.32 V off, where 0.25 was allowed and predicting no change gives 0.44. That supports a large change's direction, and not its size. The other quantities are unchecked. No measured shift was compared for Ge. No measured shift was compared for Ra.", "limits": "There is no silicon channel, gate metal or fixed charge, and the layer was put at the interface by hand. The potentials have no explicit long-range electrostatics. PET-MAD's energies favour large dipoles more than r²SCAN's do, so it probably exaggerates differences between layers. The slab's free faces can set its gap. The melt's height is fixed by an assumed volume for each oxide, which the added thickness mostly repeats.", "note": "This is one small glass. Its step scatters from glass to glass by 0.6 to 1.2 V, depending on the layer, so only the mean of many is a prediction. A state's shares are as the DFT code divides it among the atoms, and another division would give other shares.", "zero_of_the_shifts": "The blank only adds HfO₂ to HfO₂, which should shift nothing, yet its vacuum step lies 0.26 ± 0.05 V from that of the stack with no layer, for an unknown cause. So the zero of these shifts is unsure by about that much, and those from the blank were mostly more negative than the measured ones.", "threshold_shift_of_all_cells_V": {"mean": -0.895, "standard_error": 0.082, "cells": 118, "mean_from_the_stack_with_no_layer": -0.644}, "r2SCAN": {"vacuum_step_hafnia_less_silica_eV": 0.115, "slab_gap_eV": 1.965, "highest_filled_state_shares": {"O": 0.95, "Si": 0.0, "Hf": 0.05, "Ra": 0.0, "Ge": 0.0}, "lowest_empty_state_shares": {"O": 0.55, "Si": 0.04, "Hf": 0.0, "Ra": 0.0, "Ge": 0.4}, "threshold_shift_V": -0.863, "largest_force_left_eV_per_angstrom": 2.849, "dopants": {"Ge": {"effective_coordination_number": 3.75, "oxygen_bond_angstrom": 1.765, "share_of_its_oxygens_on_Si": 0.43, "share_of_its_oxygens_on_Hf": 0.36}, "Ra": {"effective_coordination_number": 5.77, "oxygen_bond_angstrom": 2.738, "share_of_its_oxygens_on_Si": 0.25, "share_of_its_oxygens_on_Hf": 0.65}}, "Si_O_Si_bridges": 44, "oxygens_on_one_Si": 8, "O_O_bonds": 0}, "structure_from_the_learned_potentials": {"cell_angstrom": [10.5, 10.5, 29.0], "elements": "O Si Si O Si Si O O O O O O O O Si Si O Si O O Si O Si O O O O O O O O O Si Si Si Si O Si O O O O O O O O O Si Si Si O O Si O Si Si Si O O Si O Si O O O O O O O O Si O O O O Hf O Hf Hf O O Hf O O Hf O O O O O O O O O Hf O O O O Hf Hf O Hf Hf Hf O O Hf O Hf O O Hf Hf Hf O Hf O Hf Hf O Hf O O O O O O O O O O O O Hf O O Hf O O Hf Hf O O O O Ra Ge Ra O O O O O Ge O O Ge Ra O Ra O O Ge", "tags": "00111101010010011110101010000111100000111001111110000100010111100000100121211221211121122222111212121221122221222221121211111112212111122221121211111111111111111111", "positions_angstrom": [[3.792, 8.636, 7.421], [7.759, 6.128, 5.688], [9.731, 1.014, 9.121], [5.649, 9.372, 12.053], [0.042, 8.702, 8.682], [2.102, 9.614, 10.826], [2.529, 9.743, 5.492], [4.199, 5.256, 9.694], [0.84, 8.974, 7.295], [9.725, 7.313, 8.777], [9.82, 1.981, 7.824], [0.315, 0.647, 5.804], [1.046, 8.775, 9.943], [5.934, 2.507, 5.398], [5.158, 8.145, 8.162], [5.683, 0.525, 11.731], [8.296, 3.258, 11.501], [3.146, 1.268, 8.829], [7.092, 1.022, 12.404], [5.305, 6.587, 7.78], [0.292, 0.255, 13.171], [7.894, 6.068, 7.299], [4.87, 5.356, 11.195], [7.062, 10.428, 5.352], [6.584, 3.068, 9.388], [6.581, 5.103, 5.24], [7.075, 1.338, 7.55], [5.059, 8.904, 5.114], [7.426, 7.683, 5.279], [5.163, 8.384, 9.718], [3.141, 8.535, 11.442], [5.899, 0.67, 10.132], [7.498, 4.043, 10.312], [0.003, 4.905, 5.827], [1.467, 10.311, 6.577], [2.9, 5.617, 5.621], [6.392, 8.9, 7.42], [5.436, 4.038, 5.705], [4.013, 4.59, 12.353], [5.014, 6.856, 11.833], [8.439, 1.217, 10.073], [0.161, 3.307, 5.674], [8.515, 2.015, 5.501], [6.421, 4.95, 11.094], [1.387, 10.234, 12.127], [0.532, 1.378, 9.999], [2.82, 2.698, 9.498], [8.372, 1.646, 11.634], [6.086, 1.619, 8.819], [7.073, 1.446, 5.931], [10.377, 5.223, 7.426], [4.625, 1.343, 8.129], [3.629, 8.592, 5.785], [8.587, 4.95, 9.497], [6.535, 8.962, 5.781], [9.963, 1.967, 6.204], [4.356, 5.309, 8.045], [1.005, 1.47, 14.024], [9.2, 5.596, 5.106], [0.922, 3.079, 13.472], [3.039, 0.09, 9.952], [4.708, 8.316, 11.251], [9.536, 9.958, 8.733], [1.372, 5.433, 5.153], [4.016, 4.548, 5.034], [2.956, 5.472, 7.246], [5.168, 4.098, 7.32], [2.117, 0.875, 7.65], [10.238, 9.514, 14.056], [3.246, 7.139, 5.213], [9.157, 5.873, 8.279], [8.715, 8.425, 16.137], [4.332, 7.443, 23.966], [2.86, 3.78, 18.318], [0.834, 10.257, 23.921], [5.953, 10.341, 19.822], [4.312, 1.126, 20.332], [0.834, 3.637, 22.431], [4.334, 8.889, 22.444], [0.964, 1.088, 19.717], [6.086, 5.052, 21.95], [2.532, 5.112, 19.782], [7.847, 6.536, 20.057], [4.636, 4.342, 15.19], [4.333, 3.636, 22.433], [9.451, 4.055, 18.184], [3.215, 1.109, 18.038], [6.085, 10.302, 21.96], [0.833, 5.002, 23.906], [7.831, 10.256, 23.921], [7.836, 5.003, 23.906], [2.584, 5.051, 21.95], [7.754, 3.879, 20.195], [9.647, 6.64, 18.21], [2.649, 0.0, 19.746], [7.831, 2.199, 23.962], [0.818, 6.436, 20.141], [7.831, 7.443, 23.965], [9.688, 9.077, 18.495], [6.082, 6.298, 23.536], [0.898, 7.786, 18.679], [4.331, 2.197, 23.964], [0.834, 8.89, 22.446], [9.793, 0.013, 19.86], [7.755, 2.908, 18.322], [2.584, 2.522, 22.149], [9.584, 7.776, 22.155], [7.833, 8.89, 22.445], [9.582, 10.302, 21.965], [6.131, 5.339, 19.839], [6.082, 7.776, 22.153], [2.582, 10.303, 21.962], [9.582, 6.297, 23.536], [9.582, 1.055, 23.545], [2.583, 6.298, 23.536], [6.222, 1.461, 18.631], [9.664, 5.229, 19.808], [0.833, 2.199, 23.961], [7.966, 7.917, 18.557], [6.082, 1.051, 23.543], [4.233, 7.305, 16.415], [4.226, 7.769, 18.435], [4.415, 6.388, 19.875], [4.472, 1.172, 12.476], [0.814, 3.962, 20.29], [7.513, 3.653, 16.427], [7.054, 6.161, 15.112], [9.582, 2.524, 22.151], [4.337, 10.255, 23.918], [6.07, 8.965, 18.27], [4.334, 5.002, 23.907], [4.351, 9.08, 20.232], [2.612, 9.003, 18.332], [0.938, 9.105, 20.324], [6.106, 5.034, 16.365], [9.584, 5.051, 21.949], [6.081, 2.523, 22.15], [7.832, 3.638, 22.432], [2.584, 7.777, 22.154], [4.359, 3.913, 20.394], [4.374, 2.528, 18.865], [2.583, 1.053, 23.544], [7.8, 9.372, 20.223], [0.833, 7.443, 23.965], [1.413, 3.051, 11.95], [3.342, 9.177, 14.725], [9.558, 5.593, 15.611], [1.158, 3.14, 10.142], [3.603, 1.186, 14.73], [2.643, 6.37, 14.299], [8.908, 1.356, 18.731], [0.466, 0.064, 16.544], [2.236, 3.626, 14.356], [5.813, 3.998, 18.286], [2.78, 7.736, 15.446], [10.133, 3.79, 13.98], [2.465, 6.502, 18.258], [3.462, 4.845, 14.012], [6.338, 8.48, 14.781], [6.442, 6.434, 17.923], [0.839, 2.345, 17.427], [9.596, 1.038, 12.452], [1.06, 7.834, 16.136], [10.266, 9.214, 15.836]]}, "structure_after_r2SCAN": {"cell_angstrom": [10.5, 10.5, 29.0], "elements": "O Si Si O Si Si O O O O O O O O Si Si O Si O O Si O Si O O O O O O O O O Si Si Si Si O Si O O O O O O O O O Si Si Si O O Si O Si Si Si O O Si O Si O O O O O O O O Si O O O O Hf O Hf Hf O O Hf O O Hf O O O O O O O O O Hf O O O O Hf Hf O Hf Hf Hf O O Hf O Hf O O Hf Hf Hf O Hf O Hf Hf O Hf O O O O O O O O O O O O Hf O O Hf O O Hf Hf O O O O Ra Ge Ra O O O O O Ge O O Ge Ra O Ra O O Ge", "tags": "00111101010010011110101010000111100000111001111110000100010111100000100121211221211121122222111212121221122221222221121211111112212111122221121211111111111111111111", "positions_angstrom": [[3.792, 8.636, 7.421], [7.759, 6.128, 5.688], [9.72, 1.121, 9.189], [5.66, 9.523, 12.018], [0.092, 8.674, 8.697], [2.078, 9.504, 10.805], [2.529, 9.743, 5.492], [4.186, 5.264, 9.683], [0.84, 8.974, 7.295], [9.666, 7.354, 8.743], [9.82, 1.981, 7.824], [0.315, 0.647, 5.804], [1.198, 8.555, 9.845], [5.934, 2.507, 5.398], [5.158, 8.145, 8.162], [5.584, 0.665, 11.723], [8.265, 3.349, 11.516], [3.186, 1.194, 8.777], [6.99, 1.165, 12.437], [5.305, 6.587, 7.78], [0.382, 0.406, 13.105], [7.894, 6.068, 7.299], [4.951, 5.475, 11.145], [7.062, 10.428, 5.352], [6.615, 3.099, 9.361], [6.581, 5.103, 5.24], [7.075, 1.338, 7.55], [5.059, 8.904, 5.114], [7.426, 7.683, 5.279], [5.125, 8.464, 9.703], [3.17, 8.566, 11.458], [5.92, 0.714, 10.112], [7.524, 4.093, 10.281], [0.003, 4.905, 5.827], [1.467, 10.311, 6.577], [2.9, 5.617, 5.621], [6.392, 8.9, 7.42], [5.436, 4.038, 5.705], [4.189, 4.667, 12.307], [5.101, 6.953, 11.784], [8.475, 1.262, 10.18], [0.161, 3.307, 5.674], [8.515, 2.015, 5.501], [6.489, 5.115, 10.906], [1.106, 10.198, 11.845], [0.462, 1.702, 10.105], [2.9, 2.739, 9.348], [8.324, 1.745, 11.748], [6.102, 1.645, 8.82], [7.073, 1.446, 5.931], [10.377, 5.223, 7.426], [4.625, 1.343, 8.129], [3.629, 8.592, 5.785], [8.691, 4.9, 9.475], [6.535, 8.962, 5.781], [9.963, 1.967, 6.204], [4.356, 5.309, 8.045], [1.426, 1.603, 13.501], [9.2, 5.596, 5.106], [1.353, 3.241, 13.564], [2.896, 0.17, 9.987], [4.754, 8.42, 11.281], [9.753, 10.041, 8.927], [1.372, 5.433, 5.153], [4.016, 4.548, 5.034], [2.956, 5.472, 7.246], [5.168, 4.098, 7.32], [2.117, 0.875, 7.65], [10.487, 9.773, 14.13], [3.246, 7.139, 5.213], [9.157, 5.873, 8.279], [9.293, 8.844, 16.15], [5.17, 7.877, 23.677], [3.74, 4.295, 18.017], [1.672, 10.691, 23.632], [6.773, 10.819, 19.519], [5.147, 1.566, 20.032], [1.672, 4.071, 22.142], [5.172, 9.323, 22.155], [1.805, 1.529, 19.479], [6.924, 5.486, 21.661], [3.357, 5.554, 19.524], [8.633, 6.966, 19.777], [5.258, 4.616, 15.03], [5.171, 4.07, 22.144], [10.158, 4.632, 17.864], [4.012, 1.575, 17.764], [6.924, 10.736, 21.671], [1.671, 5.437, 23.617], [8.67, 10.69, 23.632], [8.674, 5.438, 23.617], [3.422, 5.485, 21.661], [8.562, 4.309, 19.919], [10.451, 7.195, 18.046], [3.48, 0.442, 19.458], [8.669, 2.633, 23.673], [1.661, 6.86, 19.886], [8.669, 7.878, 23.676], [10.642, 9.674, 18.019], [6.921, 6.733, 23.247], [1.756, 8.222, 18.438], [5.17, 2.631, 23.675], [1.672, 9.325, 22.158], [10.637, 0.507, 19.567], [8.526, 3.409, 18.009], [3.422, 2.956, 21.86], [10.422, 8.21, 21.866], [8.672, 9.324, 22.156], [10.42, 10.737, 21.676], [6.947, 5.8, 19.6], [6.921, 8.21, 21.864], [3.421, 10.737, 21.673], [10.421, 6.732, 23.247], [10.42, 1.489, 23.256], [3.421, 6.732, 23.247], [7.022, 1.926, 18.297], [10.468, 5.711, 19.549], [1.672, 2.633, 23.672], [8.728, 8.39, 18.287], [6.921, 1.486, 23.254], [4.949, 7.63, 16.138], [5.094, 8.181, 18.188], [5.221, 6.842, 19.658], [4.309, 1.34, 12.299], [1.626, 4.389, 19.957], [8.169, 4.175, 16.133], [7.628, 6.649, 14.848], [10.421, 2.958, 21.862], [5.176, 10.689, 23.629], [6.837, 9.502, 17.929], [5.173, 5.436, 23.618], [5.202, 9.524, 19.942], [3.482, 9.463, 18.017], [1.742, 9.545, 20.029], [6.726, 5.524, 16.107], [10.422, 5.485, 21.66], [6.92, 2.957, 21.861], [8.67, 4.072, 22.143], [3.422, 8.211, 21.865], [5.175, 4.343, 20.119], [5.196, 2.996, 18.578], [3.421, 1.488, 23.255], [8.668, 9.827, 19.86], [1.672, 7.877, 23.676], [1.607, 3.725, 11.915], [3.825, 9.157, 14.239], [10.178, 6.123, 15.444], [1.708, 2.729, 10.632], [3.778, 1.047, 15.087], [2.917, 6.353, 14.478], [9.716, 1.863, 18.482], [1.322, 0.604, 16.093], [2.762, 3.609, 14.334], [6.621, 4.492, 18.044], [3.37, 7.91, 15.312], [10.624, 3.993, 14.092], [3.312, 6.963, 18.012], [3.898, 4.954, 14.05], [7.005, 9.034, 14.727], [7.12, 6.978, 17.689], [1.605, 2.959, 17.314], [9.56, 1.234, 12.605], [1.707, 8.254, 16.097], [10.887, 9.693, 15.983]]}, "run_times": ["melt and quench of 2 cells with the learned potential PET-MAD, 64 runs (164 atoms): 2,034 to 4,594 s each on 4 vCPUs (AMD EPYC, Intel Xeon).", "r²SCAN relaxation, 128 runs (164 atoms): 271 to 3,019 s each on 16 vCPUs (AMD EPYC, Intel Xeon).", "HSE06 single point, 4 runs (164 atoms): 438 to 837 s each on 16 vCPUs (AMD EPYC, Intel Xeon)."]}